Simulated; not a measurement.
{"formula": "Ag2Ti4O9", "space_group": "C2/m", "property": "point defect", "of": {"defect": "Ag vacancy", "site": ["Ag", "4i", 0.0187, 0, 0.3801]}, "method": {"name": "r²SCAN supercell at one k-point, searched from several starting structures in PBEsol, corrected for its size, and set against HSE06's band edges", "program": "VASP 6.6.1, with our DFT code for the band edges and the permittivity, and pydefect 0.10.1 for the correction", "known_error": "This sort of defect wasn't checked systematically, but donors' levels deeper than 0.1 eV were 0.4 eV from measured ones on average, and anion vacancies' 0.6 eV, and localised holes were up to 0.8 eV too deep; formation energies were 0.5 eV off for Schottky and Frenkel pairs, nearly all in halides, and a like calculation of neutral oxygen vacancies was 0.8 eV off."}, "notes": ["Charges from +1 to −1 were calculated, in a supercell of 90 atoms whose images lie 10.4 Å apart. There, at one mean-value k-point, away from Γ, VASP relaxed twelve defect structures with PBEsol, and then, with r²SCAN, the best at each charge that the defect held. A relaxation stops, often at its first step in the second functional, once it is predicted to gain under 4 meV more in the first or 8 meV in the second, and that gain is counted. One that runs out of steps may have up to 50 meV left. The size correction (after Kumagai and Oba) uses a static permittivity of 14 to 24 by axis. Of two sites it is on the one that is lowest at a charge of −1, by 0.40 eV in PBEsol. Its other charges were started only there, and on another site its levels may differ.", "In such a compound of Ti, HSE06's gap may be too wide as well as too narrow, and the levels' depths err with it. The edges' error also passes into the formation energies of charged states, and of those with a shallow or localised carrier.", "The remaining notes are on the crystal's structure and ground state.", "r²SCAN puts Cu's and Ag's filled d levels too high, so such a compound's gap is typically 0.8 to 1.5 eV too narrow, and can close."], "caution": "Some of these results are doubtful; see the notes after them.", "structure": {"cell": {"a": 17.57, "b": 3.721, "c": 12.132, "beta": 110.14}, "sites": [["Ag", "4i", 0.0187, 0, 0.3801], ["Ag", "4i", 0.0597, 0, 0.1585], ["Ti", "4i", 0.2564, 0, 0.8363], ["Ti", "4i", 0.3017, 0, 0.6086], ["Ti", "4i", 0.3454, 0, 0.3821], ["Ti", "4i", 0.3853, 0, 0.1445], ["O", "4i", 0.1439, 0, 0.8436], ["O", "4i", 0.1873, 0, 0.6332], ["O", "4i", 0.229, 0, 0.4209], ["O", "4i", 0.2709, 0, 0.2057], ["O", "4i", 0.3188, 0, 0.9817], ["O", "4i", 0.3437, 0, 0.7665], ["O", "4i", 0.3881, 0, 0.5509], ["O", "4i", 0.4306, 0, 0.3354], ["O", "4i", 0.4813, 0, 0.1366]], "relaxed_in": "r²SCAN", "starting_structure": "a calculated one from the Materials Cloud three-dimensional crystals database, as copied in the data set Massive Atomic Diversity"}, "values": {"host_band_gap_eV": 3.17, "stable_charges": [0, -1], "further_charges_may_be_stable": true, "transition_levels": [{"charges": "0/-1", "above_valence_band_eV": 0.76, "below_conduction_band_eV": 2.42, "kind": "hole localised at the defect"}], "formation_energy_with_fermi_level_at_valence_band_top_eV": {"0": 0.68, "-1": 1.44}, "formation_energy_with_fermi_level_in_mid_gap_eV": -0.15, "growth_for_these_energies": {"chemical_potentials_from_elements_at_0_K_eV": {"Ag": -0.07}, "in_equilibrium_with": ["the phases into which the crystal would decompose, in its place", "solid TiO₂ from the Materials Project", "solid Ag₃O from the Materials Project"]}, "unpaired_electrons": {"0": 1, "-1": 0}, "capture_of_a_carrier": {"charge_before": 0, "captures": "electron", "zero_phonon_line_eV": 2.42, "relaxation_energy_eV": 0.65, "mean_phonon_energy_meV": 64, "huang_rhys_factor": null, "classical_barrier_to_nonradiative_capture_eV": 1.2, "emission_peak_if_radiative_eV": 1.77, "emission_width_at_300_K_eV": 0.52}}, "ground_state": {"method": "r²SCAN", "program": "our DFT code", "energy_above_hull_meV_per_atom": 20, "magnetic_order": "none"}, "notes_on_the_results": {"notes": ["Aligned by the mean electrostatic potential, HSE06's valence-band top lies 0.68 eV below r²SCAN's, and its conduction-band bottom 0.56 eV above r²SCAN's, whose gap is 1.93 eV with the supercell's settings. Unless it is said below, a deep level stays put while those edges move, so its depth changes by that edge's shift.", "At the level (0/−1) the hole is localised on a single Ag (one with 4 O neighbours). Its energy is taken from the orbital that it empties, in the distorted cell with that orbital filled, since r²SCAN would spread it out, and moves with the valence-band top from r²SCAN to HSE06. It isn't known whether the defect can turn positive, since no starting structure put a second hole into the first one's distortion.", "At a charge of −1, its 4 nearest O (at first 2.36 to 2.43 Å away) move about 0.1 Å outwards. At a charge of 0 the defect has the localised hole. 57% of its orbital is on one Ag, with 14% in all on two O nearby. The Ag's 4 bonds to O, of 2.27 to 2.51 Å, shorten by between 0.13 and 0.22 Å. The Ag moves 0.28 Å relative to those neighbours.", "By these energies the crystal can't form from O₂ at 1000 K and 1 bar (−1.10 eV for O), so, of the growths that its competing phases allow, the one that needs the least of that gas is taken, whether or not it is the best. These energies put the crystal 20 meV per atom above its competing phases of other formulas, which is within the functional's error, so it is taken as level with them, which narrows the chemical potentials' range or fixes them.", "At a charge of 0 the defect can capture an electron from the conduction-band bottom, which frees 2.42 eV. The atoms then move, by 4.0 amu^½ Å in mass-weighted distance, and give 0.65 eV to phonons, so the emission peaks at 1.77 eV. Of that relaxation, 0.23 eV is the correction for the cell's size, mostly for the ions' polarisation beyond it. The motion and its forces are only those within the cell. By the forces that set off that motion, the phonons' mean energy is 64 meV, and so the Huang–Rhys factor is 10. That makes the band 0.48 eV wide at half its height in the cold, and 0.52 eV at 300 K. The two states' parabolas cross 1.2 eV up, which is the classical barrier to capture without light. Any error in HSE06's gap passes into these energies. Stiff modes rule the phonons' mean energy, and far softer ones the atoms' motion, so that Huang–Rhys factor can't be trusted. The electron is taken from its band's edge, though by this method it first traps itself in this crystal, by 0.26 eV, which would lower the zero-phonon line by as much. In our tests in GaN, this method's emission peaks were 0.15 to 0.9 eV too low.", "By this method a hole also traps itself in the perfect crystal, by 0.45 eV, so no more than the rest of its depth binds it to the defect.", "With the Fermi level at the valence-band top, the formation energy is 3.83 eV at a charge of +1. By these runs that charge is never stable, and in a larger cell the defect may not keep it.", "With the Fermi level less than 1.74 eV below the conduction-band bottom its energy is below zero, so it would form until it had pushed the Fermi level back."]}, "run_times": {"this_property": ["Our DFT code, r²SCAN single point (30 atoms, 36 k-points): 19 s on 4 vCPUs (Intel Xeon).", "Our DFT code, HSE06 single point with band energies (30 atoms, 36 k-points, bands at 2 k-points): 6.9 min on 16 vCPUs (Intel Xeon).", "Our DFT code, r²SCAN single point with band energies (30 atoms, 60 k-points, bands at 4 k-points): 11 s on 16 vCPUs (Intel Xeon).", "Our DFT code, r²SCAN DFPT Γ-point phonons, permittivity and Born charges with their ground state (30 atoms, 60 k-points, 80-point k-mesh for the field's response in a reduced basis): 2.3 h on 16 vCPUs (AMD EPYC).", "pydefect, finite-size charge corrections, 18 runs: 2 to 3 s each on 4 vCPUs (Intel Xeon), summing to 38 s.", "Its runs, timed or not, include those on the perfect crystal, and any on an element, but not those behind its hull of competing phases."]}}